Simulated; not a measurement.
{"formula": "Gd2W2O9", "space_group": "P-1", "property": "electronic permittivity and Born charges", "method": {"name": "HSE06 perturbation theory, with the ions held, on the structure from r²SCAN, in its magnetic order", "program": "dft", "known_error": "In our tests of HSE06 on 15 magnetic insulators, beside four in which it gave no value or didn't finish, the electronic permittivity was typically 6% from the measured one, and no crystal's mean error was much over 10%, except in two compounds of Eu, whose values were 20 and 51% too high."}, "notes": ["The indices and the reflectance, at normal incidence, hold well below the gap and above the vibrations, and the polarisability is by Clausius and Mossotti's relation. A single permittivity is a mean over directions, and the single index and the reflectance follow from the mean electronic permittivity. The principal indices are listed lowest first, and the birefringence is their spread.", "Tensors have x along a and y in the plane of a and b, and a Born tensor is that of the atom at its site's listed position, with a row for each direction of the field. An element's sites are numbered in the structure's order.", "The structure's stability wasn't tested in HSE06.", "The values leave out spin–orbit coupling.", "The remaining notes are on the crystal's structure and ground state.", "In a wide-gap oxide of Ti, V, Nb, Ta, Mo or W, the gap in r²SCAN is typically 0 to 15% below the measured edge of absorption, by our tests.", "r²SCAN can choose the wrong magnetic order, or give one to a crystal that really has none."], "caution": "The crystal's structure or ground state is in some doubt; see the notes after the results.", "values": {"electronic_permittivity": 4.32, "refractive_index": 2.08, "principal_refractive_indices": [1.981, 2.088, 2.161], "birefringence": 0.18, "reflectance_below_the_gap": 0.123, "electronic_polarisability_Å3_per_formula_unit": 20.5, "electronic_permittivity_tensor": [[4.13, -0.08, -0.31], [-0.08, 4.42, 0.09], [-0.31, 0.09, 4.4]], "born_charges_e": [{"site": "Gd1", "mean": 4.41, "tensor": [[4.68, -0.12, -0.56], [-0.59, 4.26, 0.09], [0.16, -0.02, 4.28]]}, {"site": "Gd2", "mean": 4.37, "tensor": [[4.31, 0.15, 0.21], [0.56, 4.71, -0.07], [-0.04, -0.03, 4.08]]}, {"site": "W1", "mean": 6.11, "tensor": [[5.51, -0.13, -0.67], [-0.87, 6.66, -0.11], [-1.3, 0.25, 6.16]]}, {"site": "W2", "mean": 6.02, "tensor": [[5.19, -0.64, -1.53], [0, 5.9, 0.82], [-1.42, 0.53, 6.96]]}, {"site": "O1", "mean": -2.29, "tensor": [[-3.27, 0.31, 1.32], [0.39, -1.2, -0.51], [1.05, -0.35, -2.41]]}, {"site": "O2", "mean": -2.21, "tensor": [[-2.92, -1.02, 0.53], [-1.17, -2.35, -0.06], [0.58, -0.21, -1.37]]}, {"site": "O3", "mean": -2.21, "tensor": [[-1.56, 0.46, -0.46], [0.35, -2.69, 1.46], [-0.33, 1.3, -2.37]]}, {"site": "O4", "mean": -2.52, "tensor": [[-2.12, 0.54, 0.75], [0.46, -2.55, -0.46], [0.77, -0.46, -2.91]]}, {"site": "O5", "mean": -2.1, "tensor": [[-1.08, -0.12, 0.01], [0.14, -3.94, -0.92], [0.08, -0.82, -1.27]]}, {"site": "O6", "mean": -2.48, "tensor": [[-2.15, -0.38, -0.15], [-0.49, -2.89, -0.12], [-0.06, -0.25, -2.4]]}, {"site": "O7", "mean": -2.37, "tensor": [[-1.35, -0.01, 0.24], [0.21, -3.07, 1.34], [0.24, 1.33, -2.7]]}, {"site": "O8", "mean": -2.0, "tensor": [[-2.52, 0.29, -1.02], [0.26, -1.01, -0.12], [-1.12, -0.1, -2.46]]}, {"site": "O9", "mean": -2.72, "tensor": [[-2.71, 0.68, 1.32], [0.75, -1.83, -1.34], [1.39, -1.17, -3.6]]}]}, "structure": {"cell": {"a": 6.753, "b": 7.064, "c": 7.338, "alpha": 71, "beta": 84.47, "gamma": 82.85}, "sites": [["Gd", "2i", 0.1161, 0.283, 0.3842], ["Gd", "2i", 0.3503, 0.7382, 0.8437], ["W", "2i", 0.2262, 0.2657, 0.945], ["W", "2i", 0.3421, 0.7939, 0.3635], ["O", "2i", 0.0017, 0.7591, 0.9049], ["O", "2i", 0.1399, 0.6444, 0.3722], ["O", "2i", 0.1706, 0.4888, 0.7476], ["O", "2i", 0.184, 0.9085, 0.5404], ["O", "2i", 0.2339, 0.0611, 0.8499], ["O", "2i", 0.3157, 0.4285, 0.0892], ["O", "2i", 0.3519, 0.0662, 0.2165], ["O", "2i", 0.4633, 0.3007, 0.4689], ["O", "2i", 0.4694, 0.738, 0.1432]], "relaxed_in": "r²SCAN", "starting_structure": "a calculated one from the Materials Project"}, "ground_state": {"method": "r²SCAN", "program": "dft", "energy_above_hull_meV_per_atom": 22, "magnetic_order": "antiferromagnetic", "kind_of_order_is_decided_in_this_method": false}, "notes_on_the_results": {"notes": ["The remaining notes are on the crystal's structure and ground state.", "Another structure of this formula, one from the Materials Project in space group P2_1/c, lies 22 meV per atom below the crystal.", "The magnetic order is undecided, since the lowest states are too close to rank with confidence."]}, "run_times": {"this_property": ["HSE06 single point (26 atoms, 8 k-points, spin-polarised): 63 s on 16 vCPUs (Intel Xeon).", "HSE06 DFPT permittivity and Born charges with their ground state (26 atoms, 8 k-points, further k-points of its own for the field's response, spin-polarised): 29 min on 16 vCPUs (Intel Xeon).", "Together these used 7.9 vCPU-hours."]}}